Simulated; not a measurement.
{"formula": "Bi2TeSe2", "space_group": "R-3m", "property": "core-level shift in X-ray photoemission", "of": {"line": "Se 3d", "reference": "2H-NbSe₂, in space group 194"}, "method": {"name": "r²SCAN without spin–orbit coupling, with a core electron taken out of one atom in a supercell of 80 atoms, and the valence electrons relaxed (ΔSCF). Our own script subtracts the reference crystal's result", "program": "VASP 6.6.1, with our DFT code and pydefect 0.10.1 for a charged supercell's images", "known_error": "In our tests on 31 lines of mostly covalent crystals with a gap and no oxygen or halogen, it missed the measured shifts by 0.3 eV on average, usually too high, and by about 0.9 in diamond, AlN and ZnS, while in ionic oxides most shifts were about 1 eV too high."}, "notes": ["The hole leaves the supercell charged. The screening part includes a correction of +0.08 eV for its periodic images, with the electrons' permittivity of 13.1 to 21.6 that our DFT code gives in r²SCAN.", "Counted from the valence band's top, as the known error's measurements of such crystals are too, a shift tells as much of that top as of the atom's charge. Counted from the Fermi level, as most spectra are, the line would lie higher by up to that top's real distance from the conduction band. The top is r²SCAN's, whose error differs between kinds of state, so a small shift between two crystals with unlike tops may be the functional's.", "If the valence band's top is mainly of the p states of Te, spin–orbit coupling would raise it, and the shift with it, by tenths of an eV.", "A positive shift is a higher binding energy than the reference's. The initial-state part is from the level's depth in the ground state, and the screening part is positive where the hole is screened less well than in the reference. Satellites, vibrations and surfaces are left out.", "The level's depth is from the crystal's own cell, and the screening part from two runs of the supercell with the same settings, with the hole and without. There the hole's atom is a species of its own, and the others may have softer PAW files.", "The reference was calculated at its measured structure.", "The remaining notes are on the crystal's structure and ground state.", "The ground state's two gaps alone don't show whether spin–orbit coupling has inverted the bands.", "Without spin–orbit coupling, the gap in r²SCAN+rVV10 of a compound of Pb, Bi or Po can be far wider than the real one, as it is in PbTe and Bi₂Te₃.", "With spin–orbit coupling a gap in r²SCAN+rVV10 is usually too narrow, unless the bands are inverted, so it needn't be nearer the real one than the gap without."], "caution": "The crystal's structure or ground state is in some doubt; see the notes after the results.", "values": {"binding_energy_from_the_valence_band_top_eV": 53.05, "binding_energy_shift_eV": -0.05, "initial_state_part_eV": 0.03, "screening_part_eV": -0.08, "counted_from": "the valence band's top", "reference_counted_from": "the Fermi level"}, "structure": {"cell": {"a": 4.236, "c": 29.873}, "sites": [["Bi", "6c", 0, 0, 0.4043], ["Te", "3a", 0, 0, 0], ["Se", "6c", 0, 0, 0.2122]], "relaxed_in": "r²SCAN+rVV10", "starting_structure": "a calculated one from the Materials Project"}, "ground_state": {"method": "r²SCAN+rVV10", "program": "our DFT code", "energy_above_hull_meV_per_atom": 41, "magnetic_order": "none"}, "notes_on_the_results": {"notes": ["The remaining notes are on the crystal's structure and ground state.", "Another structure of this formula, one from the Materials Project in space group R3m, lies 40 meV per atom below the crystal."]}, "run_times": {"this_property": ["Our DFT code, r²SCAN DFPT permittivity and Born charges with their ground state (5 atoms, 338 k-points, 1,352-point k-mesh for the density and further k-points of its own for the field's response): 37 s on 16 vCPUs (AMD EPYC).", "pydefect, image-charge correction: 2 s on 4 vCPUs (AMD EPYC).", "Its runs, timed or not, include those on its reference."]}}